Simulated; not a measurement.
{"formula": "Ra2SrSe3", "space_group": "P-3m1", "property": "point defect", "of": {"defect": "La on Ra's site"}, "method": {"name": "HSE06 supercell at one k-point, with the atoms held where r²SCAN+rVV10 left them after a search in PBEsol, and corrected for its size", "program": "VASP 6.6.1, with our DFT code for the band gap and the permittivities, and pydefect 0.10.1 for the correction", "known_error": "Twenty donors' levels were 0.13 eV from measured ones on average, but the eight deeper than 0.1 eV were 0.3 off and the worst 1.2."}, "notes": ["Charges from +1 to −1 were calculated, in a supercell of 54 atoms whose images lie 14.0 Å apart. There, at one mean-value k-point, away from Γ, VASP relaxed nine defect structures with PBEsol, and then, with r²SCAN+rVV10, the best at each charge that the defect held. A relaxation stops, often at its first step in the second functional, once it is predicted to gain under 4 meV more in the first or 8 meV in the second, and that gain is counted. One that runs out of steps may have up to 50 meV left. The size correction (after Kumagai and Oba) uses a static permittivity of 11.4 to 11.6 by axis.", "Only the nearest neighbours are listed, so longer bonds may be left out.", "The remaining notes are on the crystal's structure and ground state.", "Nearly all the compounds of Ra from which the hull is built are copies of like elements' compounds, so a missing competing phase is likelier than usual.", "The gap in r²SCAN+rVV10 is typically 20 to 30% too narrow, by our tests.", "With spin–orbit coupling a gap in r²SCAN+rVV10 is usually too narrow, so it needn't be nearer the real one than the gap without."], "caution": "Some of these results are doubtful; see the notes after them.", "values": {"host_band_gap_eV": 2.96, "stable_charges": null, "transition_levels": [{"charges": "+1/0", "above_valence_band_eV": null, "below_conduction_band_eV": null}]}, "structure": {"cell": {"a": 4.67, "c": 11.512}, "sites": [["Ra", "2d", "1/3", "2/3", 0.3243], ["Sr", "1a", 0, 0, 0], ["Se", "1b", 0, 0, 0.5], ["Se", "2d", "1/3", "2/3", 0.8514]], "relaxed_in": "r²SCAN+rVV10", "starting_structure": "a guess, made by putting other elements into another crystal's structure, with its cell estimated from like compounds, by learned potentials and a fit to DFT's volumes"}, "ground_state": {"method": "r²SCAN+rVV10", "program": "our DFT code", "energy_above_hull_meV_per_atom": 22, "magnetic_order": "none"}, "notes_on_the_results": {"notes": ["VASP then ran HSE06 on two of the defect's structures and on the perfect cell, with the atoms held. Those are the states that were stable in r²SCAN or might become so, with any other spin that lay lowest in PBEsol but that neither of the two could hold, and the hybrid hasn't tested any other charge. The valence-band top is the perfect cell's highest level, moved by r²SCAN's step from its k-point to the true top, and the gap of 3.0 eV is HSE06's by our DFT code. These values leave out spin–orbit coupling, which narrows the ground state's gap by 0.14 eV.", "The study in r²SCAN has these doubts. At a charge of 0 the electron settles on La, whose empty 4f levels r²SCAN puts too low, so that charge's energy and levels aren't settled. The hybrid ran only on its structures, so a level beside a charge of 0 isn't settled here either.", "As the Fermi level rises through the gap, the defect's charge seems to go from +1 to 0. (+1/0) is shallow: no deeper state of its electron was found, and a hydrogen-like model with a calculated band mass of 0.42 free-electron masses binds it by roughly 0.043 eV. No negative state was found to be stable in the gap (but no starting structure put a second electron into the first one's distortion).", "Counting from the valence-band top, the study from r²SCAN+rVV10's energies, in the same gap, has (+1/0) at 2.91 eV. That study's energy at a charge of 0 isn't plain r²SCAN's, whose self-interaction tends to spread a carrier. The trapped electron's energy is taken from its orbital, as calculated in the same structure without that carrier. Not all of that study's levels are settled.", "At a charge of +1, it has 6 Se at 3.08 to 3.11 Å, where Ra had 6 Se at 3.37 Å.", "Where La has a partly filled d or f shell, its levels are less sure, since its structures and spins come from semilocal functionals, and a hybrid too can misplace such a shell. At a charge of −1 the extra electrons spread widely from each of the search's usual starting structures that settled in PBEsol, whose conduction band lies too low. So three distorted starting structures were relaxed again at a k-point where that band lies 0.29 eV higher. None gave a settled structure with those electrons localised in the gap. A DX centre isn't ruled out.", "HSE06 often makes so wide a gap too narrow, by a few tenths of an eV or, in the widest, by over 2 eV, so levels may lie further from one edge or both than is given, and one just inside the true gap may be missed."]}, "run_times": {"this_property": ["Our DFT code, r²SCAN single point, 2 runs (6 atoms): 9 s (50 k-points) and 15 s (243 k-points) on 4 vCPUs (Intel Xeon).", "Our DFT code, r²SCAN single point with band energies, 3 runs (6 atoms): from 8 s (72 k-points, bands at 4 k-points) to 17 s (50 k-points, bands at 52 k-points) on 4 vCPUs (Intel Xeon), summing to 38 s.", "Our DFT code, HSE06 single point with band energies (6 atoms, 50 k-points, bands at 1 k-point): 1.7 min on 16 vCPUs (Intel Xeon).", "Our DFT code, r²SCAN DFPT Γ-point phonons, permittivity and Born charges with their ground state (6 atoms, 72 k-points, 72-point k-mesh for the field's response in a reduced basis, 400-point k-mesh for the sum of the electric susceptibility): 3.1 min on 16 vCPUs (Intel Xeon).", "pydefect, finite-size charge corrections, 12 runs: 2 to 3 s each on 4 vCPUs (AMD EPYC), summing to 33 s.", "Its runs, timed or not, include those on the perfect crystal, and the semilocal search for the defect's structures."]}}